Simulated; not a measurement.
{"formula": "InSe3", "space_group": "P1", "property": "spin–orbit splittings at the band edges", "method": {"name": "r²SCAN with spin–orbit coupling", "program": "dft", "known_error": "In our tests on 11 semiconductors with no atom heavier than tellurium, r²SCAN's split-off energies were typically 5% under the measured ones (in Carrier and Wei, arXiv:cond-mat/0403409), while its gaps are usually too narrow, and its spin splittings have had only one test against measurement (Sakano et al., arXiv:1205.3005)."}, "notes": ["The bands, and so the gap, were made self-consistent with spin–orbit coupling, with no atom moved.", "Coordinates of k are in the reciprocal axes of the conventional cell."], "caution": "The crystal's structure or ground state is in some doubt; see the notes after the results.", "values": {"r²SCAN_gap_without_the_coupling_eV": 0.92, "r²SCAN_gap_with_the_coupling_eV": 0.9, "valence_top_at": "near k = (0.03, −0.05, 0.3)", "conduction_bottom_at": "near k = (0.01, 0.04, 0.43)", "valence_spin_splitting_meV": 24, "conduction_spin_splitting_meV": 28, "conduction_spin_splitting_coefficient_α_eV_Å": 0.23}, "structure": {"cell": {"a": 4.102, "b": 7.622, "c": 8.078, "alpha": 67.22, "beta": 84, "gamma": 81}, "sites": [["In", "1a", 0, 0, 0], ["In", "1a", 0.4339, 0.4613, 0.7293], ["Se", "1a", 0.2597, 0.8247, 0.5396], ["Se", "1a", 0.4144, 0.5359, 0.2465], ["Se", "1a", 0.4706, 0.2672, 0.5252], ["Se", "1a", 0.5559, 0.9015, 0.8641], ["Se", "1a", 0.9059, 0.3609, 0.9621], ["Se", "1a", 0.9793, 0.7258, 0.347]], "relaxed_in": "r²SCAN+rVV10", "starting_structure": "a calculated one from the Alexandria database"}, "ground_state": {"method": "r²SCAN+rVV10", "program": "dft", "energy_above_hull_meV_per_atom": 85, "magnetic_order": "none"}, "notes_on_the_results": {"notes": ["Without the coupling, neither edge is a threefold level that lies clear of the other bands, so no split-off energy is given.", "Spins at the valence edge: the band's two branches lie 24 meV apart. The edge lies 0.171 Å⁻¹ from the zone-boundary point k = (0, 0, 0.5), where time reversal makes them meet, and 31 meV higher than the band there. That is more than the splitting, so the edge has been moved by something else, and no linear coefficient describes it. Close to that point the band's branches part by 2αk, with α of 0.15 eV Å roughly along [1 3 −2] and next to nothing across it, which doesn't count as the edge's.", "Spins at the conduction edge: the band's two branches lie 28 meV apart. The edge lies 0.085 Å⁻¹ from the zone-boundary point k = (0, 0, 0.5), where time reversal makes them meet, and 9.3 meV lower than the band there. Near that point they part by 2αk, with a linear coefficient α of 0.23 eV Å along [1 0 −2], 0.16 roughly along [2 −2 1], and next to nothing at right angles to both. The spins mix Rashba's pattern with Dresselhaus's. Their component along any one axis makes up at most 67% of their squared length, with each direction of k weighted by its splitting squared. Rashba's pattern makes up 26% of the spins' squared length, with the same weights.", "The remaining notes are on the crystal's structure and ground state.", "Another structure of this formula, one from Alexandria in space group P1 too but with its atoms arranged differently, lies 22 meV per atom below the crystal.", "At its size, the gap in r²SCAN+rVV10 is typically 20 to 40% too narrow, by our tests, and can be under half the real one."]}, "run_times": {"this_property": ["r²SCAN single point (8 atoms, 48 k-points): 16 s on 4 vCPUs (AMD EPYC).", "r²SCAN single point (8 atoms, 180 k-points): 14 s on 16 vCPUs (AMD EPYC).", "r²SCAN single point with band energies (8 atoms, 96 k-points, bands at 298 k-points): 22 s on 16 vCPUs (AMD EPYC).", "r²SCAN single point with band energies (8 atoms, 96 k-points, bands at 22 k-points): 32 s on 4 vCPUs (AMD EPYC).", "r²SCAN+SOC single point with band energies (8 atoms, 72 k-points, with a search for the band edges over many further k-points): 44 s on 16 vCPUs (AMD EPYC).", "Together these used 25 vCPU-minutes."]}}